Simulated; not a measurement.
{"formula": "Mg2HfZr3N6", "space_group": "C2/m", "property": "optical response and colour of a metal", "method": {"name": "r²SCAN", "program": "dft", "known_error": "In our tests on 21 metals, its reflectance near 633 nm missed the measured one by 4 percentage points in the median, but by 19 to 28 in copper, TiN and AuAl₂, and in an earlier test by 38 in VN."}, "notes": ["The spectrum is that of independent particles, without local fields or spin–orbit coupling. The free electrons' damping isn't calculated, but taken as 0.1 eV. The transitions between bands are smeared by 0.1 eV, and their lifetimes, which would smooth peaks and dips, are left out.", "A reflectance is a flat surface's at normal incidence, and the colour is that of its mirror reflection in daylight. They and ε are means over polarisations. The film is free-standing and has that mean ε, and the sunlight is AM1.5G. The sphere is far smaller than the wavelength, and a value for a range is a mean over photon energy. The dip is the lowest clear local minimum from 390 to 750 nm, and its place is only rough.", "The lowest plasmon is taken as the first energy at which ε₁ rises through zero with an ε₂ under 2, or under 5 if that zero is sharp. The strongest peak of energy loss can lie far higher."], "values": {"unscreened_plasma_energy_of_free_electrons_eV": 4.95, "least_unscreened_plasma_energy_over_polarisations_eV": 4.73, "polarisation_of_plasmon_and_onset": "none, as they are those of the mean ε", "lowest_plasmon_eV": 1.91, "interband_onset_eV": null, "width_of_clear_window_above_plasmon_eV": 0.49, "reflectance_percent": {"450 nm": 18, "550 nm": 8, "633 nm": 16, "650 nm": 22}, "permittivity_at_633_nm": {"ε1": 0.45, "ε2": 1.2}, "dip_in_reflectance": {"wavelength_nm": 580, "reflectance_percent": 7}, "interband_ε2": {"0.5 eV": 7.2, "0.75 eV": 1.7, "1 eV": 1.6, "1.25 eV": 1.8, "1.5 eV": 1.4, "2 eV": 0.82, "3 eV": 3.1, "5 eV": 3.6}, "colour_CIELAB": {"L*": 37, "a*": 16, "b*": -21, "C*": 26}, "sunlight_absorbed_by_an_opaque_piece_percent": 49, "daylight_through_a_10_nm_film_percent": 88, "width_of_hyperbolic_range_eV": 0.0, "absorption_of_a_small_sphere_in_water_um2_per_um3": {"400 to 700 nm": 9.7, "700 to 1350 nm": 30}, "mean_interband_ε2_from_800_to_2500_nm": 2.1}, "structure": {"cell": {"a": 5.532, "b": 9.58, "c": 5.525, "beta": 109.4}, "sites": [["Mg", "4g", 0, 0.3338, 0], ["Hf", "2a", 0, 0, 0], ["Zr", "2d", 0, 0.5, 0.5], ["Zr", "4h", 0, 0.1698, 0.5], ["N", "4i", 0.2453, 0, 0.7492], ["N", "8j", 0.2473, 0.1647, 0.248]], "relaxed_in": "r²SCAN", "starting_structure": "a calculated one from the Alexandria database"}, "ground_state": {"method": "r²SCAN", "program": "dft", "energy_above_hull_meV_per_atom": 46, "magnetic_order": "none"}, "notes_on_the_results": {"notes": ["The free electrons' plasma energy is 4.95 eV (5.2 nearly perpendicular to the bc plane, 4.9 along b and 4.7 at 4° from c). With the transitions between bands, the lowest plasmon lies at 1.91 eV, where the mean ε₁ rises through zero and ε₂, with the free electrons' part, is 1.2.", "Up to 8 eV, the mean ε₂ of the transitions between bands has local peaks of 1.9 at 1.2 eV and 6.6 at 3.4 eV. It is already over 1 at 0.3 eV, the lowest energy that is looked at, so no onset is given. But it falls under 1 higher up. Counting only energies below 5 eV, it stays there longest from 1.81 eV, and that stretch ends at 2.40 eV. It stays under 1 from the plasmon up to 2.40 eV, which is a clear window of 0.49 eV.", "At 633 nm, by axis, ε is −0.31 + 1.6i along b, −0.19 + 1.3i nearly perpendicular to the bc plane and 1.8 + 0.69i at 8° from c. Depending on the polarisation, the reflectance runs from 3 to 24%, a contrast of 20 points by the unrounded values.", "Between 0.5 and 5 eV, a small sphere of it in water absorbs with its most prominent peak at 1.53 eV, where its cross-section for each volume is 72 μm² per μm³ and ε is −3.1 + 1.2i for the polarisation that absorbs most. The sphere's plasmon needs ε₁ near −3.5 and a small ε₂.", "From 1.77 eV to 1.99 eV, ε₁ is negative for one polarisation and positive for another. But to count as hyperbolic it has to be larger in size than ε₂ in both, and no such range is 0.05 eV wide. Within that stretch it comes nearest at 1.84 eV, where ε is −1.3 + 1.4i nearly perpendicular to the bc plane and 0.75 + 0.76i at 6° from c."]}, "run_times": {"this_property": ["r²SCAN single point with independent-particle optics (12 atoms, 8×8×8 k-mesh, 124 bands, k·p interpolation between the k-points): 46 s on 16 vCPUs (AMD EPYC)."]}}